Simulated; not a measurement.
{"formula": "Ba2Cu2Si", "space_group": "R-3m", "property": "relaxed structure and formation energy", "method": {"name": "r²SCAN+rVV10", "program": "dft"}, "notes": ["In our tests the cohesive energies of 22 transition metals missed by 0.4 eV per atom on average, and a compound carries its elements' errors in proportion.", "The states at the Fermi level are averaged over about 0.1 eV.", "The formation energy is relative to bcc Ba, fcc Cu and diamond Si."], "values": {"formation_energy_eV_per_atom": -0.224, "cohesive_energy_eV_per_atom": 3.73, "band_gap_eV": 0.0, "states_at_fermi_level_per_eV_per_atom": 0.29, "unenhanced_sommerfeld_coefficient_mJ_per_K2_per_mol_of_atoms": 0.69, "density_g_per_cm3": 5.11, "volume_Å3_per_atom": 27.95, "magnetic_order": "antiferromagnetic", "kind_of_order_is_decided_in_this_method": true, "net_moment_μB_per_formula_unit": 0.0, "dimensions_of_bonding": 3, "is_polar": false, "nearest_neighbours_Å": {"Cu–Si": 2.43, "Ba–Cu": 3.12}, "neighbours": {"Ba": "4 Cu (1 at 3.12 and 3 at 3.39 Å), 3 Si at 3.66 Å and 1 Ba at 3.81 Å", "Cu": "3 Si at 2.43 Å, 3 Cu at 2.51 Å and 4 Ba (1 at 3.12 and 3 at 3.39 Å)", "Si": "6 Cu at 2.43 Å"}, "energy_above_hull_meV_per_atom": null}, "structure": {"cell": {"a": 4.16, "c": 27.98}, "sites": [["Ba", "6c", 0, 0, 0.4319], ["Cu", "6c", 0, 0, 0.3203], ["Si", "3a", 0, 0, 0]], "relaxed_in": "r²SCAN+rVV10", "before_relaxation": {"source": "a calculated one from the Alexandria database", "space_group": "R-3m", "cell": {"a": 4.219, "c": 29.23}, "sites": [["Ba", "6c", 0, 0, 0.4271], ["Cu", "6c", 0, 0, 0.3195], ["Si", "3a", 0, 0, 0]]}}, "notes_on_the_results": {"notes": ["A learned potential took the first steps in at least one of the crystal's relaxations, and DFT finished the one that gave this structure. No distortion of lower symmetry was looked for, except any that an order of spins or orbitals brings, so the crystal may be unstable against one.", "The energy above the hull has no value, since the competing phases weren't searched for spins that no one atom holds, which could lower them too. Nor were the elements, so the formation energy may be too low. The crystal's state without spin lies at least 70 meV per atom above the hull, by our list of measured and predicted phases in the same method, and perhaps much more.", "The crystal's strongest bonds, judged by their lengths, formed layers before its relaxation, and now form a three-dimensional network. A bond that joins them, Ba–Ba, has shortened from 4.26 to 3.81 Å.", "The spin density's absolute value adds up to 0.76 μB per formula unit, and the moments within atomic spheres, without their signs, to 0.02. Before it's relaxed, this state lies 8.0 meV per atom below the one without spin. Another pattern of the spins is too close in energy to rank, so the pattern is in doubt, and with it the bands near the Fermi level. DFT often gives a metal weak moments that the real one lacks, so this one's may not be real.", "Its electrons could fill whole bands, but these overlap the next by at least 1.50 eV."], "on_the_method": {"known_error": "On compounds with a large volume per atom in our tests, it missed measured formation enthalpies by 0.06 eV per atom and volumes by 1.7% on average. Its competing phases and elements may have used any of our builds. Put on one zero, their energies agreed within 0.13 meV per atom in nine of ten, but about one magnetic run in fifty ended in another state."}}, "run_times": {"relaxation_and_ground_state": ["The learned potential PET-MAD, first guess at the structure, which DFT may not use (5 atoms): 15 s on 4 vCPUs (Intel Xeon).", "r²SCAN+rVV10 single point, 9 runs (5 atoms): from 9 s (338 k-points, light settings) to 31 s (338 k-points, spin-polarised, light settings) on 4 vCPUs (AMD EPYC), summing to 2.2 min.", "r²SCAN+rVV10 single point, 4 runs (10 atoms, spin-polarised, light settings): from 10 s (169 k-points) to 28 s (196 k-points) on 16 vCPUs (AMD EPYC), summing to 67 s.", "r²SCAN+rVV10 relaxation, 2 runs (5 atoms, 338 k-points): 7 s (6 steps) and 13 s (spin-polarised, 4 steps) on 16 vCPUs (AMD EPYC).", "r²SCAN+rVV10 relaxation (5 atoms, 100 k-points, spin-polarised, 4 steps): 14 s on 4 vCPUs (AMD EPYC).", "r²SCAN+rVV10 single point, 14 runs: from 7 s (5 atoms, 128 k-points, light settings) to 2.2 min (10 atoms, 361 k-points, spin-polarised) on 4 vCPUs (Intel Xeon), summing to 8.3 min.", "r²SCAN+rVV10 relaxation (10 atoms, 169 k-points, spin-polarised, 6 steps): 95 s on 4 vCPUs (Intel Xeon).", "r²SCAN+rVV10 single point with band energies (10 atoms, 361 k-points, bands at 111 k-points, spin-polarised): 2.4 min on 4 vCPUs (Intel Xeon).", "Together these used 83 vCPU-minutes."]}}